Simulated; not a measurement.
{"formula": "CsBi3Se5", "space_group": "Pnma", "property": "relaxed structure and ground state", "method": {"name": "r²SCAN0", "program": "dft", "in_general": "The crystal is relaxed with density functional theory in a plane-wave PAW code, using r²SCAN0, a hybrid of r²SCAN with a quarter of exact exchange, with spin. DFT starts from a learned potential's guess (PET-MAD or PET-OMat) where that lies near the starting structure, and from the starting structure too where the guess goes far. A few collinear magnetic orders are tried wherever a moment survives, and the relaxation keeps the starting symmetry unless such an order lowers it. All this is at 0 K, for perfectly ordered crystals, without zero-point energy, spin–orbit coupling, a Hubbard U or long-range dispersion forces. Here r²SCAN relaxes each crystal first and searches its magnetic orders. r²SCAN0 then relaxes it again on a coarser k-mesh, and its energy is corrected to the usual mesh by the change that r²SCAN shows between the two. In HSE06, where we tested it, that leaves an error of about 2 meV per atom in an insulator, and up to 20 in a metal. Where both functionals give a crystal no moments and a gap of over 0.15 eV, and r²SCAN shows that the coarser mesh displaces its structure, that is corrected in the same way.", "caveats": ["Here k is in the reciprocal axes of the conventional cell. r²SCAN0 is meant for wide gaps. In our tests, those that it put under 5 eV were 0.8 eV too wide on average.", "Spin–orbit coupling, which is left out, may narrow this gap. In our tests on 266 insulators with bismuth, pooled over methods from PBE and r²SCAN to hybrids and G₀W₀, it took 0.45 eV off the gap in the median, and up to 1.7."]}, "values": {"volume_Å3_per_atom": 32.97, "density_g_per_cm3": 6.46, "formation_energy_eV_per_atom": -0.663, "band_gap_eV": 2.24, "least_direct_gap_eV": 2.39, "magnetic_order": "none"}, "structure": {"cell": {"a": 22.907, "b": 4.161, "c": 12.453}, "sites": [["Cs", "4c", 0.2125, 0.25, 0.0085], ["Bi", "4c", 0.0235, 0.25, 0.1357], ["Bi", "4c", 0.1221, 0.25, 0.6918], ["Bi", "4c", 0.4266, 0.25, 0.9048], ["Se", "4c", 0.0612, 0.25, 0.9158], ["Se", "4c", 0.1535, 0.25, 0.4732], ["Se", "4c", 0.3045, 0.25, 0.2479], ["Se", "4c", 0.3902, 0.25, 0.6953], ["Se", "4c", 0.4823, 0.25, 0.1398]], "relaxed_in": "r²SCAN0", "starting_structure": "a measured one from the Crystallography Open Database", "before_relaxation": {"space_group": "Pnma", "cell": {"a": 22.74, "b": 4.171, "c": 12.472}, "sites": [["Cs", "4c", 0.212, 0.25, 0.0115], ["Bi", "4c", 0.0238, 0.25, 0.1366], ["Bi", "4c", 0.1237, 0.25, 0.6937], ["Bi", "4c", 0.4255, 0.25, 0.9062], ["Se", "4c", 0.0633, 0.25, 0.9154], ["Se", "4c", 0.1561, 0.25, 0.4714], ["Se", "4c", 0.3011, 0.25, 0.2526], ["Se", "4c", 0.388, 0.25, 0.6942], ["Se", "4c", 0.4808, 0.25, 0.139]]}}, "measured": ["Measured at an unlisted temperature: a = 22.740 Å, b = 4.171 Å and c = 12.472 Å (Kim et al., Chemical Communications, 2006; COD 7100873). The relaxed volume is 0.3% larger. In the measured cell, the relaxed fractional coordinates put every atom within 0.10 Å of its measured place."], "notes_on_the_results": {"notes": ["Relaxed CsBi₃Se₅: space group Pnma, 36 atoms in the primitive cell, 32.97 Å³ per atom, 6.46 g/cm³", "Neighbours: Cs has 8 Se at 3.65 to 3.91 Å. Bi1 and Bi3 have 6 Se at 2.74 to 3.19 Å [BiSe₆ octahedron, uneven bonds, angles 84 to 95°]. Bi2 has 6 Se at 2.76 to 3.23 Å. Se1 has 4 Bi (1 at 2.87, 2 at 2.92 and 1 at 3.12 Å) and 1 Cs at 3.65 Å. Se2 and Se4 have 3 Bi at 2.74 to 2.96 Å and 2 Cs at 3.73 to 3.91 Å. Se3 has 2 Bi at 2.76 Å (98° apart) and 3 Cs (1 at 3.65 and 2 at 3.87 Å). Se5 has 6 Bi at 2.95 to 3.23 Å.", "Formation energy: −0.663 eV per atom, from bcc Cs (space group Im-3m), rhombohedral Bi (space group R-3m) and trigonal Se (space group P3_121).", "Magnetism: no moments.", "r²SCAN had relaxed the crystal to 33.35 Å³ per atom.", "Band gap (r²SCAN0): 2.24 eV, indirect, from a point near k = (0, 0.17, 0.22) to the zone-boundary point k = (0, 0, 0.5). At their nearest, the two edges' k-points lie 0.29 Å⁻¹ apart. The least direct gap is 2.39 eV, at a point near k = (0, 0, 0.44). Spin–orbit coupling, which is left out, may narrow this gap. In our tests on 266 insulators with bismuth, pooled over methods from PBE and r²SCAN to hybrids and G₀W₀, it took 0.45 eV off the gap in the median, and up to 1.7. On this structure r²SCAN's gap is 1.27 eV, and its least direct gap is 1.41 eV. Here k is in the reciprocal axes of the conventional cell. r²SCAN0 is meant for wide gaps. In our tests, those that it put under 5 eV were 0.8 eV too wide on average."]}, "run_times": {"this_calculation": ["The learned potential PET-MAD, first guess at the structure, which DFT may not use (36 atoms): 13 s on 4 vCPUs (AMD EPYC).", "r²SCAN single point, 3 runs (36 atoms): from 20 s (10 k-points, spin-polarised) to 36 s (42 k-points) on 16 vCPUs, summing to 81 s.", "r²SCAN single point (36 atoms, 10 k-points): 43 s on 4 vCPUs (AMD EPYC).", "r²SCAN relaxation (36 atoms, 10 k-points, 8 steps): 57 s on 16 vCPUs (AMD EPYC).", "r²SCAN0 relaxation (36 atoms, 10 k-points, 6 steps): 9.2 min on 32 vCPUs (AMD EPYC).", "r²SCAN single point with band energies, 5 runs (36 atoms, 10 k-points): from 21 s (bands at 8 k-points) to 60 s (bands at 20 k-points) on 16 vCPUs, summing to 3.1 min.", "r²SCAN0 single point with band energies (36 atoms, 6 k-points, bands at 4 k-points): 95 s on 32 vCPUs (AMD EPYC).", "Together these used 7.3 vCPU-hours."]}}